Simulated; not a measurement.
{"formula": "Cu2ZrTeS2", "space_group": "C2/m", "property": "relaxed structure and formation energy", "method": {"name": "r²SCAN", "program": "dft", "known_error": "On compounds other than oxides and halides in our tests, it missed measured formation enthalpies by 0.06 eV per atom and volumes by 1.6% on average. Its competing phases and elements may have used any of our builds. Put on one zero, their energies agreed within 0.13 meV per atom in nine of ten, but about one magnetic run in fifty ended in another state."}, "notes": ["A learned potential took the relaxation's first steps, and DFT finished it. No distortion of lower symmetry was looked for, except any that an order of spins or orbitals brings, so the crystal may be unstable against one.", "The values with spin–orbit coupling rest on a further run, with no atom moved. All the others leave it out.", "The hull is built from a list of measured and predicted phases of these elements, in the same method. Most of those were relaxed by a learned potential and then loosely by DFT, which in a few left the potential's cell as it was.", "In our tests the cohesive energies of 22 transition metals missed by 0.4 eV per atom on average, and a compound carries its elements' errors in proportion.", "A label such as Cu1 counts that element's sites, in the structure's order.", "Our list of phases has no other structure of this formula, so none was compared.", "r²SCAN puts Cu's and Ag's filled d levels too high, so such a compound's gap is typically 0.6 to 1.1 eV too narrow, and can close."], "caution": "Some of these results are doubtful; see the notes after them.", "structure": {"cell": {"a": 19.519, "b": 3.905, "c": 7.324, "beta": 102.48}, "sites": [["Cu", "4i", 0.0468, 0, 0.163], ["Cu", "4i", 0.2902, 0, 0.5782], ["Zr", "4i", 0.3624, 0, 0.9624], ["Te", "4i", 0.2528, 0, 0.2208], ["S", "4i", 0.0747, 0, 0.8597], ["S", "4i", 0.4104, 0, 0.6835]], "relaxed_in": "r²SCAN", "before_relaxation": {"source": "a calculated one from the Open Quantum Materials Database", "space_group": "C2/m", "cell": {"a": 19.553, "b": 3.913, "c": 7.302, "beta": 101.3}, "sites": [["Cu", "4i", 0.0458, 0, 0.1671], ["Cu", "4i", 0.2919, 0, 0.5753], ["Zr", "4i", 0.363, 0, 0.9591], ["Te", "4i", 0.2515, 0, 0.217], ["S", "4i", 0.0759, 0, 0.8603], ["S", "4i", 0.412, 0, 0.6764]]}}, "values": {"formation_energy_eV_per_atom": -0.886, "energy_above_hull_meV_per_atom": 52, "cohesive_energy_eV_per_atom": 4.5, "band_gap_eV": 0.29, "gap_is_direct": false, "least_direct_gap_eV": 0.53, "density_g_per_cm3": 5.0, "volume_Å3_per_atom": 22.71, "magnetic_order": "none", "formation_energy_with_spin_orbit_eV_per_atom": -0.883, "band_gap_with_spin_orbit_eV": 0.25, "least_direct_gap_with_spin_orbit_eV": 0.5, "dimensions_of_bonding": 3, "is_polar": false, "nearest_neighbours_Å": {"Cu–S": 2.31, "Zr–S": 2.42, "Cu–Te": 2.56}, "neighbours": {"Cu1": "4 S (2 at 2.32, 1 at 2.34 and 1 at 2.40 Å), 1 Cu at 2.67 Å and 2 Zr at 2.92 Å [CuS₄ tetrahedron, angles 107 to 115°]", "Cu2": "1 S at 2.31 Å, 3 Te (1 at 2.56 and 2 at 2.69 Å), 2 Cu at 2.61 Å and 1 Zr at 2.86 Å [CuSTe₃ tetrahedron, angles 93 to 120°]", "Zr": "3 S (1 at 2.42 and 2 at 2.52 Å), 3 Cu (1 at 2.86 and 2 at 2.92 Å) and 3 Te (2 at 3.06 and 1 at 3.15 Å) [ZrS₃Te₃ octahedron, angles 75 to 102°]", "Te": "3 Cu (1 at 2.56 and 2 at 2.69 Å) and 3 Zr (2 at 3.06 and 1 at 3.15 Å)", "S1": "2 Cu at 2.34 and 2.40 Å and 2 Zr at 2.52 Å", "S2": "3 Cu (1 at 2.31 and 2 at 2.32 Å) and 1 Zr at 2.42 Å"}, "shortest_distances_of_other_pairs_Å": {"Zr–Zr": 3.9}, "lowest_mixture_of_other_formulas": [{"formula": "CuZr4S8", "space_group": "F-43m", "share_of_atoms": 0.542, "formation_energy_eV_per_atom": -1.664, "structure_is_from": "the Materials Project"}, {"formula": "Cu7Te4", "space_group": "P-3m1", "share_of_atoms": 0.458, "formation_energy_eV_per_atom": -0.081, "structure_is_from": "OQMD"}], "energy_above_that_mixture_meV_per_atom": 52}, "notes_on_the_results": {"notes": ["With a gap as narrow as this crystal's, r²SCAN can put the wrong valley lowest, as it does in Ge.", "Through its 4 S, Cu1 shares edges with 1 Cu and 2 Zr, and corners with 4 Cu (Cu–S–Cu 113 to 115°) and 2 Zr. Through its 3 Te and 1 S, Cu2 shares a face with 1 Zr, edges with 2 Cu, and corners with 4 Cu (Cu–S/Te–Cu 93 to 113°) and 7 Zr. Through its 3 Te and 3 S, Zr shares a face with 1 Cu, edges with 2 Cu and 4 Zr, and corners with 9 Cu.", "The formation energy is relative to fcc Cu, ω-Zr (lower in r²SCAN than its usual form), trigonal Te and orthorhombic S₈.", "No moments survive from a start with parallel spins.", "The band gap is indirect, from Γ to the zone-boundary point k = (0, 0, 0.5). The least direct gap lies at a point near k = (0.5, 0, 0.06). Here k is in the reciprocal axes of the conventional cell."]}, "run_times": {"relaxation_and_ground_state": ["The learned potential PET-MAD, first guess at the structure, which DFT may not use (12 atoms): 11 s on 4 vCPUs (AMD EPYC).", "r²SCAN single point, 6 runs (12 atoms): from 13 s (60 k-points, light settings) to 25 s (150 k-points) on 4 vCPUs (AMD EPYC), summing to 1.9 min.", "r²SCAN relaxation (12 atoms, 80 k-points, 6 steps): 14 s on 16 vCPUs (AMD EPYC).", "r²SCAN single point with band energies (12 atoms, 96 k-points, bands at 139 k-points): 17 s on 16 vCPUs (AMD EPYC).", "r²SCAN single point with band energies, 3 runs (12 atoms, 96 k-points): from 16 s (bands at 10 k-points) to 23 s (bands at 30 k-points) on 4 vCPUs (AMD EPYC), summing to 57 s.", "r²SCAN+SOC single point with band energies (12 atoms, 60 k-points, bands at 12 k-points): 15 s on 16 vCPUs (AMD EPYC).", "Together these used 24 vCPU-minutes."]}}